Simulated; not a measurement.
{"molecule": "WF5(SH)", "what": "How pentafluoro(sulfanyl)tungsten ionises, takes up an electron and breaks into ions, in the gas", "formula": "HF5SW", "ligands": {"SH": "sulfanyl"}, "about": "Each species is calculated as one molecule in vacuum, in its lowest form found. Molecules are chosen to fill series, and some have never been made.", "series": ["The ions of WF5X, in the gas", "Ions by the loss of F from WF5X, in the gas", "Ions by the loss of X from WF5X, in the gas"], "method": {"program": "PySCF 2.15.1, with density fitting. Our own code converges most of its orbitals, by direct minimisation, moves the atoms, and does some of its sums in a faster order.", "structures": "Relaxed in ωB97X-D3(BJ) and def2-TZVP (def2-SVP on C and H past 12 atoms), with core potentials beyond Kr, and with diffuse s and p functions for an anion. Differences of its forces gave the harmonic vibrations. Hirshfeld's charges and spins rest on spherical, spin-restricted Hartree–Fock atoms in their ground configurations, with fractional fillings.", "search": "A neutral's shapes, conformers and spins were searched with the learned potential OrbMol-v2, and then with DFT. Each ion was relaxed in its likely spins, first in def2-SVP, from the neutral's structure, from forms that the potential proposed and, with up to 8 atoms, from stretched and bent ones. It's the lowest form that any start reached, even if its bonds changed. Other isomers weren't searched for, and may lie lower.", "energies": "Differences of single points on those structures, with all electrons and scalar relativity (X2C), in x2c-TZVPPall with diffuse s, p and d functions (on H, x2c-TZVPall with a diffuse s). Each electronic state is the lowest found in ωB97X-D3(BJ), and the other methods start from it. Open shells are unrestricted, and so is a singlet where that was found to lower it. The main method is ωB97M-V, whose VV10 term is added after convergence, and B2GP-PLYP is a double hybrid. Each species has the spin that is lowest in ωB97M-V, unless all three other functionals put another lower. PBE0, and r²SCAN more so, tend to spread a hole or an extra electron too widely, which makes such ions too stable. An anion counts only if it holds its electron, in ωB97M-V and at its own structure, since the energy of one that doesn't depends on the basis.", "CCSD(T)": "On BHandHLYP's determinant of the same state, in x2c-QZVPPall with diffuse s to f functions (on H, x2c-TZVPPall with diffuse s and p). The empty orbitals are cut to the natural ones with fillings over about 10⁻⁴, and MP2 adds the rest. The valence is correlated, with the outer core of groups 1 to 12 and the filled d shell of groups 13 and 14. It isn't extrapolated to a complete basis.", "shared_terms": "Every method's value includes the same spin–orbit shift, from two-component X2C with Boettger's screening, in a split-valence basis, with 30% exact and 70% non-collinear Slater exchange, whose spin part is scaled where a transition metal's spin would otherwise change. In tests that scaling itself lowered a state by up to 0.14 eV (2% of an ionisation energy), and which states had it isn't recorded. The shift can also miss much of a degenerate level's lowering, which matters most in small radicals of heavy metals. Adiabatic values and thresholds are for 0 K, with the same unscaled zero-point energies. Vertical ones have none. An affinity is positive where the anion lies below the neutral.", "neutrals_whose_search_was_refined_in_PBE0-D3(BJ)_in_dft": ["WF5(SH)", "WF5", "SH"]}, "checks_against_measurements": ["On 24 measured vertical ionisation energies of transition metals' compounds (d⁰ and d¹⁰ halides and oxides, metallocenes and two carbonyls), ωB97M-V is off by a mean of 0.22 eV (2.3%), which passes the limit of 5% that was set beforehand, as do its trends. It had no case like this one, so this counts as unchecked.", "On 23 measured adiabatic ionisation energies of transition metals' compounds (small oxides, carbonyls, Cp compounds and three monofluorides), ωB97M-V is off by a mean of 0.22 eV (2.9%), which passes the limit of 5% that was set beforehand, as do its trends. It had no case like this one, so this counts as unchecked.", "On 36 measured adiabatic electron affinities of transition metals' compounds (mostly oxides and carbonyls, with only two halides), ωB97M-V is off by a mean of 0.20 eV (9.8%), which passes the limit of 12% that was set beforehand, as do its trends. It had no case like this one, so this counts as unchecked.", "On 14 measured vertical detachment energies (two thirds of them of metal halides' closed-shell anions), ωB97M-V is off by a mean of 0.13 eV (2.7%), but that is too few to judge. It gave no value for 1 more. Its mean signed error is -2.0%, and its largest is 0.22 eV. Its differences between related molecules are 17% off, and 5 of the 5 that are clearly not zero have the right sign. The other methods' mean errors are PBE0-D3(BJ) 11.1% on 14, r²SCAN-D4 15.0% on 14, B2GP-PLYP-D3(BJ) 5.4% on 14, CCSD(T) 1.2% on 14.", "On 16 measured thresholds of dissociative ionisation (of halomethanes, three hydrides and three carbonyls), ωB97M-V is off by a mean of 0.25 eV (2.1%), which passes the limit of 3% that was set beforehand, as do its trends. It had no case like this one, so this counts as unchecked.", "Vertical affinities and the other thresholds have no check of their own."], "check_of_the_search": "120 of these molecules, of up to 25 atoms, were drawn at random and calculated again from other starts, with twice the search. Of 63 main-group ones, 59 kept their ionisation energies and adiabatic affinity within 0.05 eV (about 0.5% of an ionisation energy), and in 1 a value changed by over 0.2 eV or only one search found the ion. Of 57 with a transition metal, 54 kept their ionisation energies and adiabatic affinity within 0.05 eV (about 0.5% of an ionisation energy), and in none a value changed by over 0.2 eV or only one search found the ion.", "check_in_a_second_code": "Psi4 1.11 repeated ωB97M-V's single points for 56 small molecules drawn at random, from its own first guess and with no search for the electronic state. Of 99 adiabatic ionisation energies and affinities, 88 agree within 0.02 eV (about 0.2% of an ionisation energy, or 1% of an affinity), and 9 differ by over 0.1 eV. In 8 of those Psi4's total energies are the higher, as they would be if it stopped in a higher state. The median difference is 0.3 meV. ", "doubts": ["Some of these results are doubtful; see the notes after them."], "ionisation": {"vertical_ionisation_energy": {"eV": {"ωB97M-V": 10.99, "PBE0-D3(BJ)": 10.96, "r²SCAN-D4": 10.87, "B2GP-PLYP-D3(BJ)": 10.97, "CCSD(T)": 11.06}, "agreement": "They agree on its sign, and span 0.19 eV (2% of ωB97M-V's).", "of_which_eV": {"spin–orbit": 0.0}}, "adiabatic_ionisation_energy": {"eV": {"ωB97M-V": 9.97, "PBE0-D3(BJ)": 9.95, "r²SCAN-D4": 9.94, "B2GP-PLYP-D3(BJ)": 9.98, "CCSD(T)": 10.05}, "agreement": "They agree on its sign, and span 0.11 eV (1% of ωB97M-V's).", "of_which_eV": {"zero-point": -0.02, "spin–orbit": -0.02}}, "the_ion's_relaxation_from_the_neutral's_structure_in_ωB97M-V_eV": -0.98, "the_orbital_that_is_emptied_in_ωB97M-V": {"percent_on": {"S 3p": 80, "F 2p": 9, "W 5d": 9}, "rms_radius_Å": 1.5, "without_that_electron_it_is_a": "doublet"}}, "attachment": {"vertical_electron_affinity": {"eV": {"ωB97M-V": 2.97, "PBE0-D3(BJ)": 2.76, "r²SCAN-D4": 2.43, "B2GP-PLYP-D3(BJ)": 2.71, "CCSD(T)": 2.85}, "agreement": "They agree on its sign, and span 0.54 eV (18% of ωB97M-V's).", "of_which_eV": {"spin–orbit": 0.09}}, "adiabatic_electron_affinity": {"eV": {"ωB97M-V": 3.43, "PBE0-D3(BJ)": 3.18, "r²SCAN-D4": 2.91, "B2GP-PLYP-D3(BJ)": 3.18, "CCSD(T)": 3.34}, "agreement": "They agree on its sign, and span 0.52 eV (15% of ωB97M-V's).", "of_which_eV": {"zero-point": 0.05, "spin–orbit": 0.03}}, "anion's_vertical_detachment_energy": {"eV": {"ωB97M-V": 3.92, "PBE0-D3(BJ)": 3.67, "r²SCAN-D4": 3.3, "B2GP-PLYP-D3(BJ)": 3.59, "CCSD(T)": 3.75}, "agreement": "They agree on its sign, and span 0.62 eV (16% of ωB97M-V's).", "of_which_eV": {"spin–orbit": 0.06}}, "the_ion's_relaxation_from_the_neutral's_structure_in_ωB97M-V_eV": -0.47, "the_extra_electron's_orbital_in_the_relaxed_anion_in_ωB97M-V": {"percent_on": {"W 5d": 68, "F 2p": 22, "beyond the free atoms' filled and partly filled shells": 6}, "rms_radius_Å": 1.4, "without_that_electron_it_is_a": "singlet"}}, "breaking": {"a_threshold_is": "The least energy that an electron has to bring, for two parts at rest in their lowest forms. An ion can appear later than that, since no barrier or rate of breaking is calculated, and attachment happens only at the molecule's resonances, which aren't calculated either. A negative threshold means that the step gives out energy. To break a bond into neutrals or an ion pair, an electron usually has to excite the molecule first, which can take several eV more than the energy given. Only the breaks that are listed were calculated, and another, such as one within a ligand or the loss of H2 or HX, may need less.", "breaks": [{"parts": [{"species": "WF4(SH)", "name": "tetrafluoro(sulfanyl)tungsten", "spins": {"WF4(SH)": "doublet", "WF4(SH)⁺": "singlet", "WF4(SH)⁻": "triplet"}, "in_ωB97M-V_eV": {"adiabatic ionisation energy": 8.94, "adiabatic electron affinity": 2.07}}, {"species": "F", "name": "fluorine atom", "spins": {"F": "doublet", "F⁺": "triplet", "F⁻": "singlet"}, "in_ωB97M-V_eV": {"adiabatic ionisation energy": 17.43, "adiabatic electron affinity": 3.34}}], "thresholds": [{"bond dissociation energy at 0 K": "WF5(SH) → WF4(SH) + F", "eV": {"ωB97M-V": 4.05, "PBE0-D3(BJ)": 4.1, "r²SCAN-D4": 4.51, "B2GP-PLYP-D3(BJ)": 4.22, "CCSD(T)": 4.15}, "agreement": "They agree on its sign, and span 0.46 eV (11% of ωB97M-V's).", "of_which_eV": {"zero-point": -0.07, "spin–orbit": -0.03}}, {"dissociative ionisation": "e⁻ + WF5(SH) → WF4(SH)⁺ + F + 2 e⁻", "eV": {"ωB97M-V": 12.99, "PBE0-D3(BJ)": 12.89, "r²SCAN-D4": 13.07, "B2GP-PLYP-D3(BJ)": 12.95, "CCSD(T)": 13.01}, "agreement": "They agree on its sign, and span 0.18 eV (1% of ωB97M-V's).", "of_which_eV": {"zero-point": -0.05, "spin–orbit": -0.02}, "dissociation_energy_of_WF5(SH)⁺_into_these_in_ωB97M-V_eV": 3.02}, {"dissociative ionisation": "e⁻ + WF5(SH) → WF4(SH) + F⁺ + 2 e⁻", "eV": {"ωB97M-V": 21.48, "PBE0-D3(BJ)": 21.53, "r²SCAN-D4": 22.04, "B2GP-PLYP-D3(BJ)": 21.59, "CCSD(T)": 21.48}, "agreement": "They agree on its sign, and span 0.56 eV (3% of ωB97M-V's).", "of_which_eV": {"zero-point": -0.07, "spin–orbit": -0.03}, "dissociation_energy_of_WF5(SH)⁺_into_these_in_ωB97M-V_eV": 11.51}, {"dissociative attachment": "e⁻ + WF5(SH) → WF4(SH)⁻ + F", "eV": {"ωB97M-V": 1.98, "PBE0-D3(BJ)": 2.21, "r²SCAN-D4": 2.84, "B2GP-PLYP-D3(BJ)": 2.3, "CCSD(T)": 2.11}, "agreement": "They agree on its sign, and span 0.86 eV (43% of ωB97M-V's).", "of_which_eV": {"zero-point": -0.13, "spin–orbit": -0.05}, "dissociation_energy_of_WF5(SH)⁻_into_these_in_ωB97M-V_eV": 5.41}, {"dissociative attachment": "e⁻ + WF5(SH) → WF4(SH) + F⁻", "eV": {"ωB97M-V": 0.72, "PBE0-D3(BJ)": 0.88, "r²SCAN-D4": 1.23, "B2GP-PLYP-D3(BJ)": 0.86, "CCSD(T)": 0.81}, "agreement": "They agree on its sign, and span 0.51 eV (71% of ωB97M-V's).", "of_which_eV": {"zero-point": -0.07, "spin–orbit": -0.03}, "dissociation_energy_of_WF5(SH)⁻_into_these_in_ωB97M-V_eV": 4.15}, {"ion pair": "e⁻ + WF5(SH) → WF4(SH)⁺ + F⁻ + e⁻", "eV": {"ωB97M-V": 9.65, "PBE0-D3(BJ)": 9.67, "r²SCAN-D4": 9.78, "B2GP-PLYP-D3(BJ)": 9.59, "CCSD(T)": 9.66}, "agreement": "They agree on its sign, and span 0.19 eV (2% of ωB97M-V's).", "of_which_eV": {"zero-point": -0.05, "spin–orbit": -0.02}}]}, {"parts": [{"species": "WF5", "name": "tungsten pentafluoride", "spins": {"WF5": "doublet", "WF5⁺": "singlet", "WF5⁻": "triplet"}, "in_ωB97M-V_eV": {"adiabatic ionisation energy": 9.18, "adiabatic electron affinity": 2.35}}, {"species": "SH", "name": "sulfanyl radical", "spins": {"SH": "doublet", "SH⁺": "triplet", "SH⁻": "singlet"}, "in_ωB97M-V_eV": {"adiabatic ionisation energy": 10.39, "adiabatic electron affinity": 2.27}}], "thresholds": [{"bond dissociation energy at 0 K": "WF5(SH) → WF5 + SH", "eV": {"ωB97M-V": 2.16, "PBE0-D3(BJ)": 2.37, "r²SCAN-D4": 2.67, "B2GP-PLYP-D3(BJ)": 2.45, "CCSD(T)": 2.33}, "agreement": "They agree on its sign, and span 0.51 eV (24% of ωB97M-V's).", "of_which_eV": {"zero-point": -0.14, "spin–orbit": -0.14}}, {"dissociative ionisation": "e⁻ + WF5(SH) → WF5⁺ + SH + 2 e⁻", "eV": {"ωB97M-V": 11.35, "PBE0-D3(BJ)": 11.37, "r²SCAN-D4": 11.37, "B2GP-PLYP-D3(BJ)": 11.44, "CCSD(T)": 11.43}, "agreement": "They agree on its sign, and span 0.09 eV (1% of ωB97M-V's).", "of_which_eV": {"zero-point": -0.08, "spin–orbit": -0.07}, "dissociation_energy_of_WF5(SH)⁺_into_these_in_ωB97M-V_eV": 1.38}, {"dissociative ionisation": "e⁻ + WF5(SH) → WF5 + SH⁺ + 2 e⁻", "eV": {"ωB97M-V": 12.55, "PBE0-D3(BJ)": 12.72, "r²SCAN-D4": 13.04, "B2GP-PLYP-D3(BJ)": 12.74, "CCSD(T)": 12.67}, "agreement": "They agree on its sign, and span 0.49 eV (4% of ωB97M-V's).", "of_which_eV": {"zero-point": -0.14, "spin–orbit": -0.11}, "dissociation_energy_of_WF5(SH)⁺_into_these_in_ωB97M-V_eV": 2.58}, {"dissociative attachment": "e⁻ + WF5(SH) → WF5⁻ + SH", "eV": {"ωB97M-V": -0.18, "PBE0-D3(BJ)": 0.13, "r²SCAN-D4": 0.54, "B2GP-PLYP-D3(BJ)": 0.17, "CCSD(T)": -0.07}, "agreement": "They disagree on its sign, and span 0.72 eV (400% of ωB97M-V's).", "of_which_eV": {"zero-point": -0.17, "spin–orbit": -0.08}, "dissociation_energy_of_WF5(SH)⁻_into_these_in_ωB97M-V_eV": 3.25}, {"dissociative attachment": "e⁻ + WF5(SH) → WF5 + SH⁻", "eV": {"ωB97M-V": -0.1, "PBE0-D3(BJ)": 0.18, "r²SCAN-D4": 0.46, "B2GP-PLYP-D3(BJ)": 0.27, "CCSD(T)": 0.08}, "agreement": "They disagree on its sign, and span 0.56 eV (560% of ωB97M-V's).", "of_which_eV": {"zero-point": -0.14, "spin–orbit": -0.11}, "dissociation_energy_of_WF5(SH)⁻_into_these_in_ωB97M-V_eV": 3.33}, {"ion pair": "e⁻ + WF5(SH) → WF5⁺ + SH⁻ + e⁻", "eV": {"ωB97M-V": 9.08, "PBE0-D3(BJ)": 9.18, "r²SCAN-D4": 9.16, "B2GP-PLYP-D3(BJ)": 9.26, "CCSD(T)": 9.18}, "agreement": "They agree on its sign, and span 0.18 eV (2% of ωB97M-V's).", "of_which_eV": {"zero-point": -0.08, "spin–orbit": -0.04}}]}], "notes": ["In ωB97M-V the lowest dissociative ionisation here is e⁻ + WF5(SH) → WF5⁺ + SH + 2 e⁻, at 11.35 eV. It's the lowest in the other methods too.", "In ωB97M-V the lowest dissociative attachment here is e⁻ + WF5(SH) → WF5⁻ + SH, at -0.18 eV. Another is lower in r²SCAN-D4."]}, "structures": [{"species": "WF5(SH)", "spin": "singlet", "in_ωB97X-D3(BJ)": {"parts": [{"part": "W", "count": 1, "Hirshfeld_charge_e": 0.88}, {"part": "F", "count": 2, "distances_Å": {"W–F": 1.844}, "Hirshfeld_charge_e": -0.18}, {"part": "F", "count": 2, "distances_Å": {"W–F": 1.832}, "Hirshfeld_charge_e": -0.15}, {"part": "F", "count": 1, "distances_Å": {"W–F": 1.864}, "Hirshfeld_charge_e": -0.19}, {"part": "SH", "count": 1, "distances_Å": {"W–S": 2.341}, "Hirshfeld_charge_e": -0.02}], "angles_degrees": {"F–W–F": [84, 90, 91, 94, 96, 169, 170], "F–W–S": [82, 87, 96, 177]}, "zero_point_energy_eV": 0.597, "harmonic_wavenumbers_cm⁻¹": "48 114 169 214 227 264 268 270 321 358 406 645 683 702 702 726 750 2761", "atoms_Å": "W 0.000 0.000 0.000; F -0.774 0.432 -1.617; F 1.298 -0.983 -0.839; F 0.899 1.620 -0.206; F -1.454 0.700 0.874; F 0.909 -0.090 1.603; S -1.023 -2.096 0.192; H -2.122 -1.681 0.835"}}, {"species": "WF5(SH)⁺", "spin": "doublet", "⟨S²⟩_in_ωB97M-V": 0.75, "starts_relaxed": {"by the learned potential": 21, "by DFT": 6}, "in_ωB97X-D3(BJ)": {"parts": [{"part": "W", "count": 1, "Hirshfeld_charge_e": 1.04, "Hirshfeld_spin": 0.01}, {"part": "F", "count": 4, "distances_Å": {"W–F": 1.815}, "Hirshfeld_charge_e": -0.11, "Hirshfeld_spin": 0.0}, {"part": "F", "count": 1, "distances_Å": {"W–F": 1.791}, "Hirshfeld_charge_e": -0.06, "Hirshfeld_spin": 0.0}, {"part": "SH", "count": 1, "distances_Å": {"W–S": 2.629}, "Hirshfeld_charge_e": 0.44, "Hirshfeld_spin": 0.96}], "angles_degrees": {"F–W–F": [89, 98, 99, 162, 164], "F–W–S": [80, 81, 84, 179]}, "zero_point_energy_eV": 0.578, "harmonic_wavenumbers_cm⁻¹": "12i 114 127 128 210 224 242 246 248 262 337 651 722 760 763 785 805 2696", "atoms_Å": "W 0.000 0.000 0.000; F -0.932 0.210 -1.543; F 0.984 -1.282 -0.822; F 1.119 1.384 -0.200; F -1.339 0.858 0.873; F 0.614 -0.597 1.596; S -1.621 -2.039 0.353; H -2.495 -1.744 -0.633"}}, {"species": "WF5(SH)⁻", "spin": "doublet", "⟨S²⟩_in_ωB97M-V": 0.75, "starts_relaxed": {"by the learned potential": 21, "by DFT": 6}, "in_ωB97X-D3(BJ)": {"parts": [{"part": "W", "count": 1, "Hirshfeld_charge_e": 0.61, "Hirshfeld_spin": 0.78}, {"part": "F", "count": 2, "distances_Å": {"W–F": 1.868}, "Hirshfeld_charge_e": -0.23, "Hirshfeld_spin": 0.0}, {"part": "F", "count": 2, "distances_Å": {"W–F": 1.919}, "Hirshfeld_charge_e": -0.29, "Hirshfeld_spin": 0.07}, {"part": "F", "count": 1, "distances_Å": {"W–F": 1.938}, "Hirshfeld_charge_e": -0.31, "Hirshfeld_spin": 0.05}, {"part": "SH", "count": 1, "distances_Å": {"W–S": 2.384}, "Hirshfeld_charge_e": -0.26, "Hirshfeld_spin": 0.04}], "angles_degrees": {"F–W–F": [87, 90, 174, 180], "F–W–S": [90, 91, 93, 180]}, "zero_point_energy_eV": 0.548, "harmonic_wavenumbers_cm⁻¹": "112 133 176 182 186 203 237 258 266 283 346 560 582 593 636 675 687 2729", "atoms_Å": "W 0.000 0.000 0.000; F -0.812 0.364 -1.642; F 1.431 -0.903 -0.906; F 0.930 1.689 -0.203; F -1.431 0.912 0.905; F 0.900 -0.188 1.626; S -1.137 -2.082 0.241; H -2.219 -1.602 0.872"}}], "notes_on_the_results": {"doubts": ["CCSD(T) is unsure, since its triples move it by 0.69 eV for e⁻ + WF5(SH) → WF4(SH)⁻ + F (and over 0.6 eV for 1 more threshold).", "The singlet of WF4(SH)⁻ lies too close to its triplet to be sure of its spin."]}, "run_times": ["ωB97X-D3(BJ) relaxations of a neutral species, with its vibrations, and its single points in four functionals and with spin–orbit coupling, and its ions at that structure, its Hartree–Fock orbitals and its dipole in small fields, in PySCF, 3 runs (6 to 8 atoms): 899 to 1,451 s each on 8 vCPUs (AMD EPYC, Intel Xeon).", "CCSD(T) in a quadruple-zeta basis, in PySCF, 18 runs (6 to 8 atoms): 224 to 3,721 s each on 32 vCPUs (AMD EPYC, Intel Xeon).", "search over the ions' shapes, conformers and spins, with the learned potential OrbMol-v2, 3 runs (6 to 8 atoms): 25 to 35 s each on 4 vCPUs (AMD EPYC).", "ωB97X-D3(BJ) relaxations of a cation, with its vibrations, and its single points in four functionals and with spin–orbit coupling, in PySCF, 3 runs (6 to 8 atoms): 441 to 1,257 s each on 8 vCPUs (AMD EPYC, Intel Xeon).", "ωB97X-D3(BJ) relaxations of an anion, with its vibrations, and its single points in four functionals and with spin–orbit coupling, in PySCF, 3 runs (6 to 8 atoms): 1,368 to 1,505 s each on 8 vCPUs (AMD EPYC, Intel Xeon).", "search over shapes, conformers and spins, with the learned potential OrbMol-v2 (7 atoms): 24 s on 4 vCPUs (AMD EPYC).", "ωB97X-D3(BJ) relaxations of a neutral species, with its vibrations, and its single points in four functionals and with spin–orbit coupling, and its ions at that structure, its Hartree–Fock orbitals and its dipole in small fields, in PySCF, 2 runs (1 to 2 atoms): 14 to 40 s each on 4 vCPUs (AMD EPYC).", "CCSD(T) in a quadruple-zeta basis, in PySCF, 6 runs (1 to 2 atoms): 7 to 18 s each on 4 vCPUs (AMD EPYC).", "ωB97X-D3(BJ) relaxations of a cation, with its vibrations, and its single points in four functionals and with spin–orbit coupling, in PySCF, 2 runs (1 to 2 atoms): 10 to 25 s each on 4 vCPUs (AMD EPYC).", "ωB97X-D3(BJ) relaxations of an anion, with its vibrations, and its single points in four functionals and with spin–orbit coupling, in PySCF, 2 runs (1 to 2 atoms): 13 to 28 s each on 4 vCPUs (AMD EPYC)."]}